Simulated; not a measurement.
{"formula": "Li3Mg2RhO6", "space_group": "C2/m", "property": "refractive index and optical absorption", "method": {"name": "r²SCAN by independent particles, moved to HSE06's gap, without excitons, local fields, phonons or spin–orbit coupling", "program": "dft", "known_error": "Our tests don't cover a spectrum that fails its checks."}, "notes": ["The remaining notes are on the crystal's structure and ground state.", "r²SCAN can choose the wrong magnetic order, or give one to a crystal that really has none."], "caution": "Some of these results are doubtful; see the notes after them.", "values": {"refractive_index_at_589_nm": null, "onset_of_direct_absorption_at_1_per_μm_eV": null}, "structure": {"cell": {"a": 5.105, "b": 8.886, "c": 5.078, "beta": 109.34}, "sites": [["Li", "2a", 0, 0, 0], ["Li", "4g", 0, 0.335, 0], ["Mg", "4h", 0, 0.1684, 0.5], ["Rh", "2d", 0, 0.5, 0.5], ["O", "4i", 0.26, 0, 0.7271], ["O", "8j", 0.2372, 0.3398, 0.7339]], "relaxed_in": "r²SCAN", "starting_structure": "a calculated one from the Open Quantum Materials Database"}, "ground_state": {"method": "r²SCAN", "program": "dft", "energy_above_hull_meV_per_atom": 12, "magnetic_order": "antiferromagnetic"}, "notes_on_the_results": {"notes": ["The unshifted direct gap is under 0.15 eV. The dipoles grow as one over that gap, and a shift doesn't shrink them, so the absorption near the edge can be far too high. So none of the figures in these notes is given as a value.", "Optical spectrum by independent particles, in the DFT code with r²SCAN, without excitons, local fields, phonons or spin–orbit coupling. Every transition is moved up by 1.43 eV, which makes the least direct gap 1.54 eV, as in HSE06. The band gap in HSE06 is 1.44 eV, and without phonons nothing is absorbed between the two.", "The transition across r²SCAN's least direct gap is weak: its Kane energy 2|p|²/m is 0.08 eV, as a mean over polarisations. No transition at that point up to 3.0 eV higher has a mean Kane energy of 1 eV. But absorption is strong just above that gap, from transitions at other k-points, so this one doesn't describe the edge, which is given no Kane energy.", "Averaged over polarisations, absorption reaches 1 per μm (10⁴ cm⁻¹) at 1.54 eV, which is 0.10 eV above the band gap of 1.44 eV, and 10 per μm at 1.54 eV. At 589 nm (2.10 eV) it is 47 per μm.", "Some polarisation reaches 1 per μm at 1.54 eV, and at 2.11 eV all of them do, a spread of 0.57 eV. The first polarisation lies along b and the last nearly perpendicular to the ab plane, 90° apart.", "Up to 9 eV, the mean ε₂, smoothed by 0.1 eV, has 5 peaks, of which the lowest in energy and the most prominent are 41 at 1.7 eV, 4.4 at 2.7 eV, 3.8 at 3.7 eV and 6.7 at 6.6 eV.", "With the ions held, the mean permittivity is 10.62 in the static limit, for a long-wave index of 3.26 and a birefringence of 1.733. At 589 nm the mean refractive index is 0.11 (0.06 along b, 0.14 along a and 3.03 perpendicular to the ab plane), with a birefringence of 2.970. That photon's energy lies above the direct gap, so the index there is the real part of a complex one, and can change fast with the wavelength. The mean index rises by 0.7834 from 656 to 486 nm, for an Abbe number of -1.1, which doesn't count, since the crystal absorbs at or near those wavelengths.", "Sunlight (AM1.5G) offers 31.2 mA/cm² above the band gap of 1.44 eV, of which a film 500 nm thick on a mirror, with no reflection at its front, absorbs 27.6 by direct transitions. With only the radiative loss of a perfect absorber with that gap, the film's efficiency would be 29.0%.", "The shift exceeds the gap that it corrects, so the strength of the absorption near the edge is uncertain. In a magnet one shift for all transitions is crude, and those within an ion's own shell, which colour many such crystals, are missing.", "HSE06 can hold up moments and open a false gap in a compound of a 4d or 5d metal that is really a metal, as many ruthenates and molybdates are.", "The remaining notes are on the crystal's structure and ground state.", "Without a U, the gap in r²SCAN of a compound with moments on an open d shell can be several times too narrow.", "The ground state leaves out spin–orbit coupling, which is strong on Rh, and can change or remove the moments, and with them the order and any gap."]}, "run_times": {"this_property": ["HSE06 single point with band energies (24 atoms, 32 k-points, bands at 7 k-points, spin-polarised): 80 s on 16 vCPUs (Intel Xeon).", "r²SCAN single point with independent-particle optics (24 atoms, 432 k-points, 216-point k-mesh for the optics, 148 bands, k·p interpolation between the k-points, spin-polarised): 59 s on 16 vCPUs (AMD EPYC).", "r²SCAN single point with independent-particle optics (24 atoms, 432 k-points, 1 k-point for the optics, 37 empty bands, spin-polarised): 25 s on 16 vCPUs (AMD EPYC).", "Together these used 44 vCPU-minutes."]}}